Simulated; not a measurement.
{"formula": "Sc4Pd3Ge", "space_group": "R-3m", "property": "relaxed structure and formation energy", "method": {"name": "r²SCAN", "program": "dft", "known_error": "On alloys and other crystals with few anions or none in our tests, it missed measured formation enthalpies by 0.05 eV per atom and volumes by 1.5% on average. Its competing phases and elements may have used any of our builds. Put on one zero, their energies agreed within 0.13 meV per atom in nine of ten, but about one magnetic run in fifty ended in another state."}, "notes": ["A learned potential took the relaxation's first steps, and DFT finished it. No distortion of lower symmetry was looked for, except any that an order of spins or orbitals brings, so the crystal may be unstable against one.", "The hull is built from a list of measured and predicted phases of these elements, in the same method. Most of those were relaxed by a learned potential and then loosely by DFT, which in a few left the potential's cell as it was.", "In our tests the cohesive energies of 22 transition metals missed by 0.4 eV per atom on average, and a compound carries its elements' errors in proportion.", "The states at the Fermi level are averaged over about 0.1 eV.", "A label such as Sc1 counts that element's sites, in the structure's order.", "The formation energy is relative to hcp Sc (ferromagnetic in r²SCAN, unlike the real metal; the moments lower that metal by about 40 meV per Sc atom), fcc Pd (ferromagnetic in r²SCAN, unlike the real metal; the moments lower that metal by about 10 meV per Pd atom) and diamond Ge.", "Our list of phases has no other structure of this formula, so none was compared."], "structure": {"cell": {"a": 4.668, "c": 23.018}, "sites": [["Sc", "6c", 0, 0, 0.1235], ["Sc", "6c", 0, 0, 0.3739], ["Pd", "3a", 0, 0, 0], ["Pd", "6c", 0, 0, 0.2498], ["Ge", "3b", 0, 0, 0.5]], "relaxed_in": "r²SCAN", "before_relaxation": {"source": "a calculated one from the Alexandria database", "space_group": "R-3m", "cell": {"a": 4.694, "c": 23.073}, "sites": [["Sc", "6c", 0, 0, 0.1235], ["Sc", "6c", 0, 0, 0.3738], ["Pd", "3a", 0, 0, 0], ["Pd", "6c", 0, 0, 0.2486], ["Ge", "3b", 0, 0, 0.5]]}}, "values": {"formation_energy_eV_per_atom": -0.878, "energy_above_hull_meV_per_atom": 42, "cohesive_energy_eV_per_atom": 4.91, "band_gap_eV": 0.0, "states_at_fermi_level_per_eV_per_atom": 0.64, "unenhanced_sommerfeld_coefficient_mJ_per_K2_per_mol_of_atoms": 1.51, "density_g_per_cm3": 6.56, "volume_Å3_per_atom": 18.1, "magnetic_order": "none", "dimensions_of_bonding": 3, "is_polar": false, "nearest_neighbours_Å": {"Sc–Pd": 2.84, "Sc–Ge": 2.87}, "neighbours": {"Sc1": "5 Pd (1 at 2.84, 3 at 2.85 and 1 at 2.91 Å), 3 Ge at 2.87 Å and 6 Sc (3 at 3.30 and 3 at 3.35 Å)", "Sc2": "7 Pd (3 at 2.85, 1 at 2.86 and 3 at 2.87 Å), 1 Ge at 2.90 Å and 6 Sc (3 at 3.28 and 3 at 3.30 Å)", "Pd1": "8 Sc (2 at 2.84 and 6 at 2.85 Å) and 6 Pd at 3.31 Å", "Pd2": "8 Sc at 2.85 to 2.91 Å, 3 Ge at 3.31 Å and 3 Pd at 3.31 Å", "Ge": "8 Sc (6 at 2.87 and 2 at 2.90 Å) and 6 Pd at 3.31 Å"}, "lowest_mixture_of_other_formulas": [{"formula": "ScPd", "space_group": "Pm-3m", "share_of_atoms": 0.65, "formation_energy_eV_per_atom": -0.908, "structure_is_from": "the Materials Project"}, {"formula": "Sc5Ge3", "space_group": "P6_3/mcm", "share_of_atoms": 0.2, "formation_energy_eV_per_atom": -0.919, "structure_is_from": "the Materials Project"}, {"formula": "ScPdGe", "space_group": "P-62m", "share_of_atoms": 0.15, "formation_energy_eV_per_atom": -0.973, "structure_is_from": "the Materials Project"}], "energy_above_that_mixture_meV_per_atom": 42}, "notes_on_the_results": {"notes": ["No lower state came from starting with parallel or opposed spins."]}, "run_times": {"relaxation_and_ground_state": ["The learned potential PET-MAD, first guess at the structure, which DFT may not use (8 atoms): 16 s on 4 vCPUs (AMD EPYC).", "r²SCAN single point, 11 runs: from 8 s (8 atoms, 256 k-points, light settings) to 26 s (16 atoms, 128 k-points, spin-polarised, light settings) on 4 vCPUs (AMD EPYC), summing to 2.8 min.", "r²SCAN relaxation (8 atoms, 256 k-points, 6 steps): 19 s on 4 vCPUs (AMD EPYC).", "r²SCAN single point with band energies (8 atoms, 338 k-points, bands at 154 k-points): 26 s on 4 vCPUs (AMD EPYC).", "Together these used 15 vCPU-minutes."]}}